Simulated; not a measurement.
{"step": "CH3NH2* → CH3NH* + H*", "face": "NiSi₂(111)", "about": "Part of a network of reactions for the thermal atomic layer deposition of NiSi2 on itself. The slab was cut from the crystal at rev-vdW-DF2's lattice (a = 5.437 Å), and is 10.9 Å thick, with its lowest 50% of atoms held and Si outermost. In rev-vdW-DF2 it had the lowest surface energy of 18 endings of 9 low-index faces that aren't polar, each in its smallest cell, at chemical potentials midway between those of the film's equilibria with its two neighbouring solids. In rev-vdW-DF2's tests of this slab with Cl, CO and an adatom, a finer k-mesh than the energies' moved an energy of adsorption by up to 0.02 eV (2.5%), a wider cell (where the site was the same) by 0.009 eV (1.1%), and more held layers by 0.01 eV (1.2%), where the percentages are of those energies' mean size.", "method": "Plane-wave PAW DFT in our DFT code. rev-vdW-DF2 made the structures and vibrations, from starts that learned potentials proposed, and r²SCAN+rVV10, optB88-vdW and RPBE are single points on those structures. optB88-vdW is close kin to rev-vdW-DF2, so their agreement shows little, and RPBE has no dispersion, so it binds large fragments too weakly. A star marks what is adsorbed. Each fragment is alone in its cell on a clean face, where a film that grows is crowded and rough. Energies are electronic, with no zero-point energy unless they say so. The slab is Ni36Si72, with its lowest 54 atoms held, in a cell of 1.15 nm² by 27.5 Å, with a dipole correction. Its k-mesh is 2×2 shifted for structures and 3×3 shifted for energies, which are extrapolated from a Gaussian smearing of 0.2 eV. Each energy had a search for lower electronic states. rev-vdW-DF2's also tested for a magnet, and the other methods have spin only where it found one. Wavenumbers are with the slab held still, so by the reduced mass the stretch of a bond to one of its atoms is too low, by up to about half where that atom is much the lighter. Reactants and products are each at their lowest found, and apart, from runs that aren't among those timed here. Free molecules and solids were relaxed in rev-vdW-DF2 too, in cells and meshes of their own, and each method has one cutoff for them and the slab. Atoms count as bonded within 1.22 times the sum of their covalent radii plus 0.1 Å, and hollows of different stacking aren't told apart.", "search": "The learned potential PET-MAD began 18 scans and 40 guesses with the bonds half made, and refined the lowest, which it also tried at 24 other places. Another learned potential climbed from 32 copies of the lowest tops. DFT tried 4 of the lowest paths, and a lower one may exist. Moves between sites and conformers are taken to be faster than the step. One calculator jumped between all these structures, which is the likely cause of any warning on its trajectory's energy.", "known_errors": ["Against 15 barriers of small molecules on Ru, Rh, Ir and NiAl, derived from measurements (three are those of functionals that match molecular beams, one of them RPBE), the mean absolute error was 0.41 eV (46% of the mean size) in rev-vdW-DF2, 0.50 (55%) in r²SCAN+rVV10, 0.35 (39%) in optB88-vdW and 0.16 (18%) in RPBE. On average rev-vdW-DF2 put the 7 from the gas 0.56 eV (77%) too low, the 5 splittings on the surface 0.29 eV (31%) too low and the 3 recombinations 0.28 eV (22%) too high. In rev-vdW-DF2, 29 differences between them of over 0.2 eV (0.87 on average) were 58% off, and 86% had the right sign. So rev-vdW-DF2 missed our pass mark (0.2 eV and 25%, with differences under 50% off and 85% right in sign). RPBE met it. Trends between faces are barely tested. No measured case had a halogen, a precursor or a large ligand, or was on Mo or a silicide.", "A random 162 steps were searched again on PET-MAD alone, about three times as hard and from another seed. In rev-vdW-DF2 its top was over 0.1 eV lower (about 14% of a typical barrier) in 24, and that much higher in 11. Only 10 of the lower ones were converged saddles that lead to the products, and those were at most 0.5 eV lower.", "As a test of the program alone, VASP made r²SCAN+rVV10 single points on the same structures for 1099 steps of smaller fragments without spin. Its barriers differed from our DFT code's by a mean 0.004 eV (0.6% of their mean size), and by at most 0.03."], "outcome": "The top is a saddle that was converged on DFT's forces, with a negative curvature along its mode. DFT relaxations from its two sides gave the structures before and after it. Those could stop at 0.05 eV/Å, so either may be a shelf and no true minimum.", "top_above_the_reactants_eV": {"rev-vdW-DF2": 0.94, "r²SCAN+rVV10": 1.05, "optB88-vdW": 0.93, "RPBE": 0.99, "range": "0.12 eV, 12% of their mean size (0.12 eV without RPBE)"}, "top_above_the_free_molecule_eV": {"rev-vdW-DF2": -0.13, "r²SCAN+rVV10": -0.21, "optB88-vdW": -0.15, "RPBE": 0.5, "range": "0.71 eV, 287% of their mean size (0.08 eV without RPBE)", "signs": "differ, but only by RPBE's"}, "reaction_energy_eV": {"rev-vdW-DF2": -0.19, "r²SCAN+rVV10": -0.26, "optB88-vdW": -0.27, "RPBE": -0.19, "range": "0.08 eV, 35% of their mean size (0.08 eV without RPBE)", "signs": "agree"}, "rates": {"about": "By transition-state theory, at kT/h over the highest in free energy of the top and the two sides, with no tunnelling, diffusion or count of equivalent paths. Where two fragments meet, a constant is per site, and is to be multiplied by both coverages. The adsorbate's atoms vibrate harmonically on a rigid slab, with imaginary modes and those under 50 cm⁻¹ raised to that, which understates the entropy of what is loosely bound.", "°C": [200, 300, 400], "forward": {"rev-vdW-DF2_zero_point_change_to_the_top_eV": -0.22, "rev-vdW-DF2_prefactor_over_the_top_at_300_°C_per_s": "1.9e+12", "log10_rate_constant_per_s": {"rev-vdW-DF2": [4.5, 5.9, 6.9], "r²SCAN+rVV10": [3.4, 5.0, 6.1], "optB88-vdW": [4.6, 6.0, 7.0], "RPBE": [3.9, 5.4, 6.5], "range": [1.2, 1.0, 0.9], "range_without_RPBE": [1.2, 1.0, 0.9]}}, "backward": {"rev-vdW-DF2_zero_point_change_to_the_top_eV": -0.04, "rev-vdW-DF2_prefactor_over_the_top_at_300_°C_per_s": "1.7e+12", "log10_rate_constant_per_s": {"rev-vdW-DF2": [0.6, 2.6, 4.0], "r²SCAN+rVV10": [-1.2, 1.1, 2.8], "optB88-vdW": [-0.2, 2.0, 3.5], "RPBE": [0.0, 2.2, 3.7], "range": [1.8, 1.5, 1.2], "range_without_RPBE": [1.8, 1.5, 1.2]}}, "from_the_gas": {"about": "Of an ideal gas that is trapped at every collision, and then either leaves or takes this step, on 15 sites a nm².", "collisions_per_site_and_s_at_10_Pa": [14000.0, 13000.0, 12000.0], "log10_chance_per_collision": {"rev-vdW-DF2": [-1.6, -1.9, -2.1], "r²SCAN+rVV10": [-0.8, -1.2, -1.5], "optB88-vdW": [-1.5, -1.8, -2.0], "RPBE": [-8.3, -7.5, -6.9], "range": [7.5, 6.3, 5.4], "range_without_RPBE": [0.8, 0.7, 0.6]}}}, "in_rev-vdW-DF2": {"apart": {"CH3NH2*": "N to 1 Si", "CH3NH*": "N to 1 Si", "H*": "H to 1 Si"}, "along_the_path": {"before": {"eV_against_the_top_on_the_structures_mesh": -0.97, "parting_N5–H6_Å": 1.03, "bonded": "N to 1 Si"}, "top": {"eV_against_the_top_on_the_structures_mesh": 0.0, "parting_N5–H6_Å": 1.52, "bonded": "N to 1 Si; H to 1 Si"}, "after": {"eV_against_the_top_on_the_structures_mesh": -1.07, "parting_N5–H6_Å": 3.74, "bonded": "N to 1 Si; H to 1 Si"}}, "at_the_top": {"bonds_to_the_slab_Å": {"N5–Si(s)": [1.85], "H6–Si(s)": [1.77]}, "own_bonds_Å": {"C1–H2": 1.1, "C1–H3": 1.1, "C1–H4": 1.1, "C1–N5": 1.48, "N5–H7": 1.03}, "bader_charge_e": -0.54, "bader_charges_e": {"C1": 0.3, "H2": 0.02, "H3": 0.03, "H4": 0.02, "N5": -1.27, "H6": 0.0, "H7": 0.36}, "work_function_eV": {"clean": 4.74, "with_it": 4.16}, "largest_move_of_a_slab_atom_Å": 0.22, "wavenumbers_cm-1": "1291i 87 121 148 247 281 465 714 944 997 1043 1086 1138 1305 1393 1435 1447 2935 2999 3026 3308", "structure_Å": "C1 0.00 0.00 2.78; H2 -0.27 -0.99 3.18; H3 -0.91 0.50 2.42; H4 0.44 0.60 3.59; N5 0.96 -0.11 1.66; H6 1.64 1.20 1.28; H7 1.82 -0.58 1.97; Si(s) 0.47 -0.80 0.02; Si(s) 2.29 2.34 0.10"}}, "notes": ["No barrier was sought between the gas and its adsorbed state."], "run_times": ["a search for a fragment's poses with the learned potential PET-MAD (115 atoms): 350 s on 16 vCPUs (AMD EPYC).", "a search for a step's saddles with the learned potential PET-MAD (115 atoms): 1,478 s on 16 vCPUs (AMD EPYC).", "rev-vdW-DF2 search for a saddle and its ends in our DFT code, with the learned potential PET-MAD choosing the steps, 2 runs (115 atoms): 443 to 754 s each on 16 vCPUs (AMD EPYC).", "rev-vdW-DF2 relaxation of a slab in our DFT code (108 atoms): 33 s on 16 vCPUs (AMD EPYC).", "rev-vdW-DF2 single point on a slab in our DFT code, with a search for lower electronic states, 3 runs (108 to 115 atoms): 26 to 383 s each on 16 vCPUs (AMD EPYC).", "r²SCAN+rVV10 single point on a slab in our DFT code, with a search for lower electronic states, 2 runs (108 to 115 atoms): 128 to 415 s each on 16 vCPUs (AMD EPYC, Intel Xeon).", "optB88-vdW single point on a slab in our DFT code, with a search for lower electronic states, 2 runs (108 to 115 atoms): 47 to 177 s each on 16 vCPUs (AMD EPYC, Intel Xeon).", "RPBE single point on a slab in our DFT code, with a search for lower electronic states, 2 runs (108 to 115 atoms): 39 to 45 s each on 16 vCPUs (AMD EPYC).", "searches for saddles and their ends with a learned potential, and not DFT (115 atoms): 40 s on one shared H100.", "rev-vdW-DF2 force constants of an adsorbate by finite differences in our DFT code, 2 runs (115 atoms): 373 to 774 s each on 16 vCPUs (AMD EPYC, Intel Xeon)."]}